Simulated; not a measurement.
{"formula": "Ba5SrO6", "space_group": "C2/m", "property": "point defect", "of": {"defect": "Ba on Sr's site"}, "method": {"name": "r²SCAN supercell at one k-point, searched from several starting structures in PBEsol, relaxed in VASP, given its energies by single points in our DFT code, corrected for its size, and set against HSE06's band edges", "program": "VASP 6.6.1 for the supercells' structures, with our DFT code for their energies, our DFT code for the band edges and the permittivity, and pydefect 0.10.1 for the correction", "known_error": "This sort of defect wasn't checked systematically, but donors' levels deeper than 0.1 eV were 0.4 eV from measured ones on average, and anion vacancies' 0.6 eV; formation energies were 0.5 eV off for Schottky and Frenkel pairs, nearly all in halides, and a like calculation of neutral oxygen vacancies was 0.8 eV off. All those tests but the oxygen vacancies' had VASP's energies for the supercells, and not our DFT code's. The cells weren't relaxed again in our DFT code, which would usually change the energies only slightly."}, "notes": ["Charges from +2 to −2 were calculated, in a supercell of 48 atoms whose images lie 10.3 Å apart. There, at one mean-value k-point, away from Γ, VASP relaxed 16 defect structures with PBEsol, and then, with r²SCAN, the best at each charge that the defect held. A relaxation stops, often at its first step in the second functional, once it is predicted to gain under 4 meV more in the first or 8 meV in the second, and that gain is counted. One that runs out of steps may have up to 50 meV left. The size correction (after Kumagai and Oba) uses a static permittivity of 47 to 50 by axis.", "O₂ is taken as no richer than at 1000 K and 1 bar, and all else is at 0 K.", "An electron that might trap itself beside it wasn't sought. Only the nearest neighbours are listed, so longer bonds may be left out. HSE06 often makes so wide a gap too narrow, by a few tenths of an eV or, in the widest, by over 2 eV, so levels may lie further from one edge or both than is given, and one just inside the true gap may be missed. The edges' error also passes into the formation energies of charged states, and of those with a shallow or localised carrier.", "The remaining notes are on the crystal's structure and ground state.", "The gap in r²SCAN is typically 20 to 30% too narrow, by our tests."], "caution": "Some of these results are doubtful; see the notes after them.", "structure": {"cell": {"a": 6.717, "b": 11.636, "c": 6.706, "beta": 109.49}, "sites": [["Ba", "2a", 0, 0, 0], ["Ba", "4g", 0, 0.3355, 0], ["Ba", "4h", 0, 0.1672, 0.5], ["Sr", "2d", 0, 0.5, 0.5], ["O", "4i", 0.2611, 0, 0.7452], ["O", "8j", 0.2415, 0.3398, 0.7439]], "relaxed_in": "r²SCAN", "starting_structure": "a calculated one from the Alexandria database"}, "values": {"host_band_gap_eV": 3.48, "stable_charges": null, "transition_levels": null, "formation_energy_with_fermi_level_at_valence_band_top_eV": {"+2": null, "0": -0.11}, "formation_energy_with_fermi_level_in_mid_gap_eV": -0.11, "growth_for_these_energies": {"favours_the_defect": "most", "chemical_potentials_from_elements_at_0_K_eV": {"Ba": 0.0, "Sr": -0.43}, "in_equilibrium_with": ["the phases into which the crystal would decompose, in its place", "solid BaO from the Materials Project", "solid SrO from the Materials Project"]}}, "ground_state": {"method": "r²SCAN", "program": "our DFT code", "energy_above_hull_meV_per_atom": 13, "magnetic_order": "none"}, "notes_on_the_results": {"notes": ["Its formation energy is below zero at every Fermi level, so either the crystal takes up this defect in bulk, or a competing phase that would limit it isn't listed.", "Aligned by the mean electrostatic potential, HSE06's valence-band top lies 0.73 eV below r²SCAN's, and its conduction-band bottom 0.30 eV above r²SCAN's, whose gap is 2.45 eV with the supercell's settings. Unless it is said below, a deep level stays put while those edges move, so its depth changes by that edge's shift.", "The formation energies and levels are from single points in our DFT code with r²SCAN, at the same k-point, on the structures that VASP relaxed: the perfect cell's and the defect's at charges of +2 and 0. The elements' energies are our DFT code's too, as the chemical potentials are. The structures, the spins and the orbitals that decide which states count are VASP's. So are r²SCAN's own gap and band edges above.", "It isn't known whether the defect can turn positive.", "At a charge of 0, it has 6 O at 2.75 Å, where Sr had 6 O at 2.65 Å.", "At a charge of +2 it or the atoms near it can rearrange, but the best such structure that was found didn't come out stable: it has 6 O at 2.54 to 2.82 Å, where Sr had 6 O at 2.65 Å, and lies 0.5 Å off the site, and 2 O atoms have moved 1.0 to 1.2 Å off their sites, and two O have formed a bond of 1.53 Å.", "These energies put the crystal 13 meV per atom above its competing phases of other formulas, which is within the functional's error, so it is taken as level with them, which narrows the chemical potentials' range or fixes them.", "With two or more holes, this defect may have a lower structure than the search found, since the atoms around it can then bond or move in more ways than were tried. So the values that this is likeliest to change aren't given, and the others are for the structures that were found."]}, "run_times": {"this_property": ["Our DFT code, r²SCAN single point, 4 runs: from 8 s (12 atoms, 36 k-points) to 24 s (48 atoms, 1 k-point) on 4 vCPUs (Intel Xeon), summing to 68 s.", "Our DFT code, HSE06 single point with band energies (12 atoms, 36 k-points, bands at 1 k-point): 40 s on 16 vCPUs (AMD EPYC).", "Our DFT code, r²SCAN single point with band energies (12 atoms, 100 k-points, bands at 4 k-points): 15 s on 4 vCPUs (Intel Xeon Platinum 8124M).", "Our DFT code, r²SCAN DFPT Γ-point phonons, permittivity and Born charges with their ground state (12 atoms, 4×4×4 k-mesh, further k-points of its own for the field's response): 95 s on 4 vCPUs (Intel Xeon 6975P-C).", "pydefect, finite-size charge corrections, 14 runs: 2 to 3 s each on 4 vCPUs (AMD EPYC), summing to 29 s.", "Its runs, timed or not, include those on the perfect crystal, and any on an element, but not those behind its hull of competing phases."]}}